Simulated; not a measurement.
{"formula": "NaCa2CeO4", "space_group": "I4/mmm", "property": "band gap", "method": {"name": "HSE06, without phonons or spin–orbit coupling", "program": "dft", "known_error": "We have no test on such magnets, and in our tests on 44 magnetic insulators of 3d metals HSE06 missed the measured gap by 0.7 eV on average."}, "notes": ["Whether the gap is direct is judged in the zone of the magnetic cell, which is twice as large as the crystal's primitive cell and folds its bands.", "The remaining notes are on the crystal's structure and ground state.", "r²SCAN+U can choose the wrong magnetic order, or give one to a crystal that really has none."], "caution": "The crystal's structure or ground state is in some doubt; see the notes after the results.", "values": {"band_gap_eV": 2.5, "gap_type": "indirect", "least_direct_gap_eV": 2.53, "sizes_of_the_largest_moments_within_atomic_spheres_μB": {"Ce": 0.93}}, "structure": {"cell": {"a": 4.823, "c": 9.928}, "sites": [["Na", "2a", 0, 0, 0], ["Ca", "4d", 0, 0.5, 0.25], ["Ce", "2b", 0, 0, 0.5], ["O", "4c", 0, 0.5, 0], ["O", "4e", 0, 0, 0.2614]], "relaxed_in": "r²SCAN+U (U = 1 eV on Ce)", "starting_structure": "a calculated one from the Alexandria database"}, "ground_state": {"method": "r²SCAN+U", "program": "dft", "energy_above_hull_meV_per_atom": 24, "band_gap_eV": 1.03, "magnetic_order": "antiferromagnetic", "kind_of_order_is_decided_in_this_method": false}, "notes_on_the_results": {"notes": ["The remaining notes are on the crystal's structure and ground state.", "The magnetic order is undecided, since the lowest states are too close to rank with confidence.", "The gap depends on the order: in r²SCAN+U and on the same k-points, another state, with a net moment of 1.0 μB per formula unit, has a gap that is 0.10 eV narrower."]}, "run_times": {"this_property": ["HSE06 single point with band energies (16 atoms, 45 k-points, bands at 5 k-points, spin-polarised): 3.7 min on 16 vCPUs (Intel Xeon)."]}}